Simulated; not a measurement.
{"formula": "ZnScInF6", "space_group": "P312", "property": "Bader charges", "method": {"name": "r²SCAN, with Bader's analysis of the density", "program": "our DFT code", "known_error": "In our tests on over 100 crystals, our DFT code's and VASP's mean charges of an element differed by 0.01 e in the median, and by about 0.3 e at most, in perchlorates, where our DFT code's match a calculation with all the electrons."}, "notes": ["A Bader charge is not an oxidation state: in a salt it's usually smaller, and in an alloy it also counts how the atoms share the space.", "Our own script averages the atoms' charges, and gives any maximum of the density on a bond between two like atoms of a non-metal or metalloid to those atoms.", "The remaining notes are on the crystal's structure and ground state.", "The gap of a halide in r²SCAN is typically 25 to 35% too narrow, by our tests."], "values": {"mean_charges_e": {"Zn": 1.51, "Sc": 2.24, "In": 0.99, "F": -0.79}, "mean_basin_volumes_Å3": {"Zn": 8.8, "Sc": 8.2, "In": 30.9, "F": 16.5}}, "structure": {"cell": {"a": 5.464, "c": 5.86}, "sites": [["Zn", "1a", 0, 0, 0], ["Sc", "1c", "1/3", "2/3", 0], ["In", "1f", "2/3", "1/3", 0.5], ["F", "6l", 0.0497, 0.3352, 0.811]], "relaxed_in": "r²SCAN", "starting_structure": "a calculated one from the Alexandria database"}, "ground_state": {"method": "r²SCAN", "program": "our DFT code", "energy_above_hull_meV_per_atom": 67, "magnetic_order": "none"}, "notes_on_the_results": {"notes": ["The basins leave out 3% of the cell, where the density is under 0.001 electrons per bohr³."]}, "run_times": {"this_property": ["Our DFT code, r²SCAN single point with Bader charges (9 atoms, 7×7×7 k-mesh): 14 s on 4 vCPUs (AMD EPYC)."]}}